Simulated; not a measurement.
{"material": "amorphous B₀.₆La₀.₄O₀.₉₁N₀.₃₉ on monolayer WSe₂", "family": "amorphous insulators on monolayer channels", "design": {"channel": "WSe2", "host": "B", "guest": "La", "share": 0.4, "nitrogen": 0.3}, "what": "band alignment of amorphous B₀.₆La₀.₄O₀.₉₁N₀.₃₉ and monolayer WSe₂, as the mean of 16 stacks", "method": "A stack is periodic, with one perfect trigonal prismatic sheet of 12 formula units between the two faces of a film of the insulator. The film was melted and quenched alone by the learned potential PET-MAD, with every mass set to 25 u, and four hydrogens on each face, which extra anions balance (two H₂O in an oxide). Restraints kept it within 21 Å, the anions apart, and each hydrogen on an anion near its face. That potential, with D3's dispersion, laid the sheet on the film and set the stack's height. Then r²SCAN+rVV10 relaxed its atoms for up to about eight steps at Γ, and r²SCAN at one other k-point lined up the sheet and the film's middle by the potentials at their atoms. The insulator's edges are medians over 6 cells of the glass alone, which PET-MAD quenched and r²SCAN relaxed. They are from PBE0 with 1/ε∞ of exact exchange, in one snapshot of PET-MAD's zero-point and 300 K vibrations. The sheet is cut from the 2H crystal, as r²SCAN+rVV10 relaxes that. Its edges are the free sheet's in HSE06, each moved as spin–orbit coupling moves r²SCAN's. The code is our DFT code, but for the crystal, the spin–orbit shifts and the glass's ε∞, which are VASP's. The optical permittivity is from r²SCAN in VASP.", "check_against_measurements": {"summary": "This method failed its check, against 20 barriers for holes by photoemission on MoS₂ and WS₂ of one or more layers. A change of insulator was 1.31 eV off (root mean square), where 0.5 was allowed and predicting no change gives 1.28. The values were 1.0 eV off, and the worst, one each of TiO₂ and ZnO, 2.5 eV. Three changes of channel on silica were 0.95 eV off, against 0.57. Six conduction edges by internal photoemission were from 0.4 eV too low to 1.4 eV too high. These figures are from before hydrogen was tethered to the anions in the melt. The channel's gap, which the barrier for electrons subtracts, is unchecked, as are the density, the permittivity and the bonds.", "properties": {}}, "caveats": ["The barriers rest on the dipoles of the film's faces, which the potential and the assumed amount of hydrogen set, and the standard errors leave that out. The potential feels no long-range field, and nothing keeps a film unpolarised. So a stack's barriers are for the film's middle, between faces whose own can differ by 2 eV. An insulator that is grown on a sheet may meet it quite differently, and its screening of the sheet's gap isn't included.", "A stack has a gap if r²SCAN gives it over 0.3 eV at its one k-point. The others are averaged in, and the mean is unsound if they are the majority.", "By our own rule, a cell is partly crystallised if its cations' strongest Bragg peak is over half a perfect crystal's. Glassy ones have 0.15 to 0.4 of it, and some lie between.", "The hybrid's gaps of these glasses can miss those of real films by about 2 eV either way. Silica's is 9.9 eV against a measured 8.9 (Afanas'ev and Stesmans, 2000).", "The quick quench leaves defects in some films, such as molecules of water, or silicon with under four anions."], "percent_of_stacks_with_a_gap": 100.0, "channel_gap_ev": 1.763, "values": {"electron_barrier_ev": 2.305, "hole_barrier_ev": 0.961, "insulator_gap_ev": 5.029, "density_g_cm3": 4.516, "optical_permittivity": 3.806}, "standard_errors_of_sampling": {"electron_barrier_ev": 0.11, "hole_barrier_ev": 0.13, "insulator_gap_ev": 0.158, "density_g_cm3": 0.037, "optical_permittivity": 0.032}, "standard_deviation_between_stacks_ev": 0.324, "with_the_glass_edges_from": {"r2scan": {"electron_barrier_ev": 1.727, "hole_barrier_ev": 0.096}, "hse06": {"electron_barrier_ev": 2.105, "hole_barrier_ev": 0.668}, "dielectric_dependent_pbe0_at_rest": {"electron_barrier_ev": 2.507, "hole_barrier_ev": 1.101}}, "partly_crystallised_but_counted_with_the_rest": {"stacks": "0 of 16", "cells_of_the_glass": "0 of 6"}, "estimate_for_four_sheets": {"how": "No such stack was calculated. Four free sheets' edges are placed by the potentials at their outermost sheet's atoms, in the monolayer's line-up. They are from a 6×6 k-mesh, which can widen the gap by about 0.1 eV.", "electron_barrier_ev": 2.421, "hole_barrier_ev": 1.018, "channel_gap_ev": 1.59}, "definitions": "The barrier for holes is the channel's valence edge less the insulator's, and that for electrons is the insulator's conduction edge less the channel's. By our own rule, the glass's valence edge passes over one filled level for every 20 anions, which in oxides usually puts it 0.2 to 0.7 eV under the highest, and with nitrogen can put it further. Its conduction edge passes over up to as many empty levels that are spread over fewer than ten atoms.", "run_times": ["r²SCAN and HSE06 on the channel in our DFT code, 2 runs (3 to 12 atoms): 24 to 45 s each on 16 vCPUs (AMD EPYC, Intel Xeon).", "melt, quench and vibrations of the glass with PET-MAD, 6 runs (115 atoms): 1,435 to 3,580 s each on 4 vCPUs (AMD EPYC, Intel Xeon).", "r²SCAN relaxation of the glass in our DFT code, 6 runs (115 atoms): 233 to 1,239 s each on 16 vCPUs (AMD EPYC, Intel Xeon).", "levels of the glass in our DFT code, once with HSE06 and twice with dielectric-dependent PBE0, 6 runs (115 atoms): 185 to 329 s each on 16 vCPUs (AMD EPYC).", "melt and quench of the film with PET-MAD, 16 runs (150 atoms): 1,401 to 4,315 s each on 4 vCPUs (AMD EPYC, Intel Xeon).", "relaxation of the sheet on the film with PET-MAD and D3, 16 runs (186 atoms): 376 to 852 s each on 4 vCPUs (AMD EPYC, Intel Xeon).", "r²SCAN+rVV10 relaxation of the stack in our DFT code, 16 runs (186 atoms): 89 to 483 s each on 16 vCPUs (AMD EPYC, Intel Xeon)."]}